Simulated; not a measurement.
{"material": "amorphous Ta₇₁Ti₁₅Sc₁₄ oxide", "family": "amorphous high-κ oxides", "design": {"base": "Ta", "second": "Sc", "second_percent": 14, "third": "Ti", "third_percent": 15, "fourth": null, "fourth_percent": 0, "nitrogen": 0}, "nominal_atomic_percent": {"O": 69.56, "Sc": 4.26, "Ta": 21.61, "Ti": 4.57}, "method": "One cell of this glass, which learned potentials quenched from the melt and DFT then relaxed. One cell's values scatter about the glass's. Springs kept the hot anions from pairing. So fast a quench leaves more disorder than a real glass has, and the composition may really crystallise or unmix. VASP then calculated the cells in r²SCAN+rVV10 at one k-point, without spin. A cell counts as relaxed if no force is over 0.15 eV/Å. A learned potential proposes how the ions follow a strain or a field, and directions in which it slides are pinned. That can leave one cell's modulus a fifth too high. The moduli are Voigt's averages, an upper bound. Neighbours are counted within 1.32 times the cation's usual distance to its three nearest anions, and their means are over the cations. The mean bond length averages each kind of bond's median. The formation energy is from the elements' crystals and molecules, whose runs had their own cutoff and k-meshes, with no correction. The electrons' responses are plain r²SCAN's. The spectrum is of independent electrons on a finer mesh, with the empty bands raised by HSE06's shift. Tauc's line is fitted where α is 30,000 to 200,000 per cm, and no gap is given where it ends well below the cells' lowest transitions. The index is at 633 nm, from ε∞ in a finite field, with that spectrum's dispersion.", "check_against_measurements": {"summary": "Against measurements on dense films and bulk glasses of oxides and oxynitrides, this method's mean error, and its root-mean-square error in a change, were: density 1% low and 5% (45 cases); Young's modulus 18% low and 21% (29 cases); index 1% high and 3% (34 cases); dielectric constant κ 3% low and 37% (76 cases); Tauc gap 13% low and 23% (31 cases, and 1 with no value). Over amorphous materials of all sorts, they were 1% high and 2% for 50 bond lengths, and 1% high and 13% for 53 coordination numbers. No formation energy or thermal conductivity was compared.", "properties": {"density": {"bar": "met", "least_change_taken_as_resolved": "12%"}, "Young's modulus": {"bar": "missed, with an error in a change of 21% (23% among films), against a bar of 11% and 64% for predicting no change", "least_change_taken_as_resolved": "26%"}, "refractive index": {"bar": "missed, with an error in a change of 4.1% among films, against a bar of 3.5% and 19% for predicting no change", "least_change_taken_as_resolved": "7%"}, "dielectric constant κ": {"bar": "missed, with an error in a change of 37% (45% among films), against a bar of 15% and 90% for predicting no change", "least_change_taken_as_resolved": "57%"}, "Tauc gap": {"bar": "missed, with an error in a change of 23%, against a bar of 9% and 39% for predicting no change", "least_change_taken_as_resolved": "26%"}, "mean bond length": {"bar": "missed, with an error in a change of 2.7% among films, against a bar of 2% and 22% for predicting no change", "least_change_taken_as_resolved": "4%"}, "mean coordination number": {"bar": "missed, with an error in a change of 13% (15% among films), against a bar of 10% and 69% for predicting no change", "least_change_taken_as_resolved": "17%"}}}, "atoms_in_the_cell": {"O": 69, "Sc": 4, "Ta": 22, "Ti": 4}, "density_g_per_cm3": 6.952, "youngs_modulus_gpa": 84.504, "mean_coordination": 5.6, "mean_bond_length_angstrom": 1.973, "formation_energy_ev_per_atom": -3.132, "static_dielectric_constant": 21.086, "refractive_index": 2.152, "tauc_gap_ev": 4.547, "bulk_modulus_gpa": 82.38, "shear_modulus_gpa": 31.791, "electronic_dielectric_constant": 4.435, "hse06_gap_between_levels_at_gamma_ev": 4.632, "failures": [], "structure_from_the_learned_potential": {"cubic_cell_side_angstrom": 11.063, "positions_angstrom": {"O": [[3.01, 7.922, 8.648], [4.045, 7.984, 0.134], [2.493, 4.481, 4.155], [4.791, 6.068, 8.199], [0.072, 3.166, 3.014], [0.041, 3.393, 8.417], [7.723, 7.378, 4.539], [8.486, 8.097, 7.219], [8.564, 2.75, 1.636], [10.476, 8.207, 5.703], [3.676, 10.425, 8.525], [0.946, 3.09, 5.746], [0.912, 6.722, 7.109], [7.552, 1.03, 10.774], [7.463, 1.594, 4.767], [8.716, 3.996, 4.897], [6.385, 5.265, 5.576], [5.099, 0.884, 6.983], [10.381, 7.582, 9.532], [6.549, 9.693, 0.511], [7.654, 0.51, 8.269], [9.031, 8.237, 1.073], [6.888, 6.666, 2.042], [4.354, 5.047, 10.779], [2.128, 5.296, 9.145], [9.041, 0.123, 1.577], [2.708, 2.014, 7.018], [2.489, 3.514, 1.671], [10.569, 0.261, 10.57], [8.853, 2.589, 9.617], [2.872, 7.215, 5.836], [4.994, 7.421, 4.142], [9.735, 1.714, 6.82], [1.797, 5.732, 0.878], [5.558, 0.904, 9.566], [6.555, 4.168, 3.307], [6.932, 10.049, 6.131], [6.647, 9.808, 2.929], [0.093, 5.817, 4.489], [1.494, 9.074, 4.597], [3.884, 9.731, 2.91], [1.862, 0.874, 1.138], [4.481, 5.631, 2.368], [4.062, 10.556, 0.195], [4.899, 2.985, 5.223], [9.335, 10.534, 5.745], [2.659, 2.626, 10.183], [7.523, 4.467, 8.621], [7.188, 2.615, 7.039], [5.524, 1.244, 1.985], [6.736, 6.266, 10.51], [11.037, 2.621, 0.21], [2.275, 7.125, 3.363], [1.355, 0.985, 8.793], [4.054, 9.56, 5.735], [9.64, 5.184, 10.524], [5.986, 9.287, 8.679], [8.695, 9.642, 9.838], [2.745, 1.826, 3.985], [1.433, 9.452, 10.48], [0.376, 0.462, 3.399], [9.639, 5.732, 7.64], [10.875, 9.521, 7.995], [0.741, 0.285, 6.095], [3.177, 4.667, 6.686], [6.473, 3.447, 10.782], [9.303, 5.441, 2.36], [5.161, 3.259, 8.659], [9.492, 9.38, 3.664]], "Sc": [[3.741, 1.472, 8.651], [6.603, 2.919, 1.668], [8.539, 6.367, 0.727], [5.287, 6.669, 0.777]], "Ta": [[2.885, 6.317, 7.616], [5.165, 10.183, 7.107], [3.23, 9.22, 10.039], [6.412, 6.203, 3.876], [9.539, 4.361, 8.927], [6.751, 3.402, 5.262], [2.677, 5.413, 2.592], [3.005, 3.183, 5.53], [3.449, 8.506, 4.286], [5.192, 10.536, 1.73], [8.113, 0.848, 6.391], [1.542, 1.987, 2.625], [8.384, 9.587, 2.186], [0.586, 1.953, 7.184], [5.845, 5.006, 9.311], [7.012, 10.369, 9.832], [10.656, 9.445, 9.747], [2.582, 4.45, 10.733], [0.022, 10.327, 4.756], [6.858, 2.276, 9.158], [9.305, 1.657, 0.336], [10.039, 4.516, 3.73]], "Ti": [[1.109, 1.377, 10.583], [8.394, 8.769, 5.615], [0.942, 7.216, 5.293], [10.215, 7.461, 7.667]]}}, "structure_relaxed_by_dft": {"cubic_cell_side_angstrom": 10.923, "positions_angstrom": {"O": [[3.089, 8.014, 8.285], [3.928, 7.715, 10.871], [2.732, 4.616, 3.961], [4.76, 6.035, 8.133], [0.178, 3.235, 2.963], [0.164, 3.161, 8.434], [7.658, 7.293, 4.608], [8.229, 7.841, 7.311], [8.505, 2.618, 1.822], [10.191, 8.137, 5.807], [3.554, 10.466, 8.412], [0.866, 3.134, 5.644], [0.887, 6.718, 7.127], [7.279, 1.001, 10.861], [7.27, 1.609, 4.706], [8.6, 3.999, 4.838], [6.21, 5.312, 5.472], [5.121, 0.892, 6.821], [9.866, 7.217, 9.641], [6.446, 9.248, 0.627], [7.508, 0.499, 8.262], [9.38, 8.278, 0.889], [7.194, 7.192, 2.111], [4.259, 4.958, 10.631], [2.067, 5.383, 8.972], [8.748, 10.801, 1.625], [2.655, 1.928, 6.793], [2.619, 3.471, 1.539], [10.419, 0.112, 10.552], [8.779, 2.394, 9.665], [2.739, 7.096, 5.604], [4.987, 7.485, 4.101], [9.544, 1.64, 6.778], [1.751, 5.639, 0.843], [5.432, 0.981, 9.438], [6.526, 4.223, 3.243], [6.804, 9.874, 6.17], [6.524, 9.841, 2.991], [0.101, 5.823, 4.401], [1.319, 8.873, 4.39], [3.718, 9.763, 2.835], [2.021, 0.78, 0.91], [4.852, 5.836, 2.185], [4.271, 10.305, 0.08], [4.82, 2.997, 5.132], [9.105, 10.444, 5.504], [2.525, 2.6, 9.891], [7.488, 4.36, 8.647], [7.115, 2.63, 6.992], [5.279, 1.367, 2.041], [6.833, 6.236, 10.461], [0.03, 2.355, 0.525], [2.514, 7.15, 2.913], [1.218, 0.797, 8.578], [3.838, 9.526, 5.632], [9.806, 4.855, 10.473], [5.749, 9.15, 8.639], [8.41, 9.55, 9.771], [2.601, 1.889, 3.798], [1.386, 9.116, 10.45], [0.294, 0.475, 3.12], [9.622, 5.485, 7.579], [10.635, 9.103, 8.25], [0.683, 0.214, 5.877], [3.104, 4.623, 6.563], [6.395, 3.445, 10.717], [9.195, 5.427, 2.241], [5.114, 3.302, 8.542], [9.407, 9.047, 3.558]], "Sc": [[3.738, 1.61, 8.448], [6.535, 2.889, 1.699], [8.81, 6.361, 0.463], [5.623, 7.188, 0.756]], "Ta": [[2.876, 6.278, 7.458], [4.94, 10.055, 7.041], [3.169, 9.082, 9.866], [6.344, 6.183, 3.777], [9.515, 4.12, 8.86], [6.668, 3.424, 5.246], [2.984, 5.429, 2.345], [2.895, 3.167, 5.332], [3.332, 8.415, 4.16], [5.12, 10.49, 1.815], [7.859, 0.786, 6.328], [1.502, 1.99, 2.318], [8.157, 9.105, 2.2], [0.54, 1.826, 6.993], [5.781, 4.993, 9.301], [6.72, 10.244, 9.821], [10.343, 9.094, 10.047], [2.499, 4.412, 10.502], [10.838, 10.207, 4.479], [6.812, 2.276, 9.11], [9.135, 1.429, 0.538], [9.92, 4.505, 3.634]], "Ti": [[1.068, 1.266, 10.333], [8.255, 8.603, 5.714], [0.781, 7.186, 5.356], [9.951, 7.301, 7.754]]}}, "run_times": ["melt and quench on the learned potential PET-MAD-S 1.6 (with VASP's single points, to correct its pressure), 6 runs (98 to 102 atoms): 6,770 to 7,524 s each on 4 vCPUs (AMD EPYC).", "r²SCAN+rVV10 relaxation in VASP, 6 runs (98 to 102 atoms): 574 to 3,068 s each on 16 vCPUs (AMD EPYC, Intel Xeon).", "r²SCAN response to a field in VASP, 4 runs (98 to 102 atoms): 1,944 to 3,205 s each on 16 vCPUs (AMD EPYC).", "r²SCAN+rVV10 force constants in VASP, 4 runs (98 to 102 atoms): 347 to 996 s each on 16 vCPUs (AMD EPYC, Intel Xeon).", "r²SCAN+rVV10 elastic constants in VASP, 5 runs (98 to 102 atoms): 1,116 to 1,763 s each on 16 vCPUs (AMD EPYC, Intel Xeon).", "HSE06 levels in VASP, 4 runs (98 to 102 atoms): 210 to 487 s each on 16 vCPUs (AMD EPYC, Intel Xeon).", "r²SCAN optical spectrum in VASP, 4 runs (98 to 102 atoms): 606 to 1,355 s each on 16 vCPUs (AMD EPYC, Intel Xeon).", "r²SCAN+rVV10 elastic constants in VASP, with no result: 2,416 s on 16 vCPUs (AMD EPYC)."]}